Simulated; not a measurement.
{"formula": "Mg8Pd2In3", "space_group": "Cmmm", "property": "electric field gradients and quadrupole couplings", "method": {"name": "r²SCAN", "program": "our DFT code", "known_error": "In our tests on 74 crystals, 83 quadrupole couplings of various elements lay typically 10% from the measured ones, and within 25% four times in five, though small ones can be far off."}, "notes": ["The gradients are for atoms at rest. Vzz is the tensor's principal value of largest size. A coupling is the size of eQVzz/h, for the isotope's tabulated quadrupole moment Q (Stone, IAEA, INDC(NDS)-0833, 2021). A site's number counts its element's sites in the structure's order.", "Spin–orbit coupling is left out, which can move the gradients at and beside In. In our tests it moved some heavy elements' by next to nothing, and Bi's in Bi₂Se₃ by over half.", "The gradient at Pd is what is left of large parts that cancel. In our repeats of gradients over 0.3 × 10²¹ V/m² that passed our other checks, our DFT code's and VASP's sizes differed by over a quarter at 3 of 36 sites of Pd and 12 of 55 of Pt."], "caution": "Some of these results are doubtful; see the notes after them.", "values": {"sites": {"Mg1": {"Vzz_1e21_V_per_m2": 1.68, "asymmetry": 0.11, "isotope": "25Mg", "quadrupole_coupling_size_MHz": 8.08, "highest_NQR_line_MHz": 2.42}, "Mg2": {"Vzz_1e21_V_per_m2": 1.75, "asymmetry": 0.38, "isotope": "25Mg", "quadrupole_coupling_size_MHz": 8.43, "highest_NQR_line_MHz": 2.46}, "Mg3": {"Vzz_1e21_V_per_m2": -0.84, "asymmetry": 0.57, "isotope": "25Mg", "quadrupole_coupling_size_MHz": 4.02, "highest_NQR_line_MHz": 1.14}, "Pd": {"Vzz_1e21_V_per_m2": 3.43, "asymmetry": 0.92, "isotope": "105Pd", "quadrupole_coupling_size_MHz": 54.7, "highest_NQR_line_MHz": 14.7}, "In1": {"Vzz_1e21_V_per_m2": 10.5, "asymmetry": 0.71, "Vzz_axis": "along a", "isotope": "115In", "quadrupole_coupling_size_MHz": 195, "highest_NQR_line_MHz": 31.2}, "In2": {"Vzz_1e21_V_per_m2": -14.3, "asymmetry": 0.41, "Vzz_axis": "along b", "isotope": "115In", "quadrupole_coupling_size_MHz": 267, "highest_NQR_line_MHz": 43.9}}}, "structure": {"cell": {"a": 8.528, "b": 14.157, "c": 4.74}, "sites": [["Mg", "4i", 0, 0.1786, 0], ["Mg", "4i", 0, 0.3781, 0], ["Mg", "8q", 0.2166, 0.1405, 0.5], ["Pd", "4j", 0, 0.2811, 0.5], ["In", "2c", 0.5, 0, 0.5], ["In", "4g", 0.1893, 0, 0]], "relaxed_in": "r²SCAN", "starting_structure": "a calculated one from the Alexandria database"}, "ground_state": {"method": "r²SCAN", "program": "our DFT code", "energy_above_hull_meV_per_atom": 71, "magnetic_order": "none"}, "notes_on_the_results": {"notes": ["By Löwdin's projections, In1's p orbital along the axis of Vzz holds 0.86 electrons, and the two across it 1.11 each on average; In2's p orbital along the axis of Vzz holds 1.33 electrons, and the two across it 0.90 each on average. These counts move charge from anions to cations, so they compare only between sites with like neighbours, and to about 0.03 electron. In our tests such counts followed large changes of a gradient, but not always those of about 10%.", "At Mg1, Mg2, Mg3 and Pd, a coarser mesh of k-points may change the gradient by up to a quarter, or by 0.04 × 10²¹ V/m² where it is small.", "Where the asymmetry is near 1, Vzz's sign and axis say little."]}, "run_times": {"this_property": ["Our DFT code, r²SCAN single point with electric field gradients, 2 runs (13 atoms): 7 s (324 k-points) and 20 s (704 k-points) on 16 vCPUs.", "Our DFT code, r²SCAN single point (13 atoms, 324 k-points): 20 s on 16 vCPUs (Intel Xeon).", "Together these used 13 vCPU-minutes."]}}